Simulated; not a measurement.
{"formula": "V3S4", "space_group": "P6_3/m", "property": "lattice thermal conductivity", "of": {"temperature_K": 600}, "method": {"name": "the phonons' Boltzmann equation with three-phonon, four-phonon and isotope scattering but none by electrons or spins, and wave-like tunnelling between branches, on forces from r²SCAN", "program": "The DFT code, phono3py 4.13 and FourPhonon 1.3, with our own scripts for the force constants", "known_error": "In our test on six metals, against the lattice's part in published calculations that have the electrons' scattering, three came within 15% and three were about 2 to 4 times too high, and four carbides and nitrides that we checked for their high values were 4 to 9 times too high."}, "notes": ["The conductivity is a mean over directions, for the perfect lattice as it is at 0 K, whether or not that survives to this temperature.", "The force constants were fitted to the forces in 46 randomly displaced supercells, without the long-range forces of Born charges, which need a gap.", "In r²SCAN the crystal has no gap, or one of under 0.1 eV. Heat that electrons carry, which is most of a good metal's, is left out, and so is their scattering of phonons. In our test, InAs, InSb and black phosphorus, whose calculated gaps are under 0.1 eV, came within 13% of their measured conductivities. Cu, TiC and θ-TaN came within 15% of the lattice's part in published calculations that have that scattering, but W was 4 times as high. Al was about 2 to 3.5 times as high as published even without it. TiN, HfN, TaC and NbC, which were checked for their high values, were 4 to 9 times as high as published lattice parts.", "The strongest bonds set the cubic forces' share, which says little of a loosely held atom.", "The carriers' medians are weighted by the heat that each mode carries, and that of the free path needn't be the product of the other two. These medians follow whichever modes still carry the heat, so more scattering can raise them.", "The carriers' speed along a direction is only its part that way, and the figures that name no direction are of the mean.", "Branches are counted from the lowest at each wavevector.", "The phonons' mesh has 833 wavevectors, and a listed mode's share of the heat is that of all its equivalent wavevectors together. The modes nearest Γ also stand for the longer waves that the mesh misses, so their shares, and those of the lowest frequencies, depend on the mesh.", "Tunnelling between branches is in the conductivity, and is left out of the shares of the heat and of the medians.", "The grains' walls are taken to scatter every phonon. The values by axis within one grain have the bulk crystal's tunnelling.", "An element's sites are numbered in the order in which the structure lists them.", "The heat capacity and the diffusivity too are the vibrations' alone.", "The supercells' electrons are smeared by 0.2 eV, which weakens any anomaly that comes from the Fermi surface.", "Wavevectors q are in the reciprocal axes of the conventional cell.", "The remaining notes are on the crystal's structure and ground state.", "A real form can lie above another if it is made at high pressure or temperature. DFT can also misrank two forms, as r²SCAN puts rutile above anatase, and hcp Co above bcc.", "r²SCAN can give a metal moments that are too large, or that the real one lacks, and can choose the wrong order.", "r²SCAN's large moments on V made several metals' volumes over 5% too large in our tests."], "caution": "Some of these results are doubtful; see the notes after them.", "values": {"conductivity_W_per_m_K": 2.6, "conductivity_by_axis_W_per_m_K": {"a": 1.8, "b": 1.8, "c": 4.0}, "isotopically_pure_conductivity_W_per_m_K": 2.6, "conductivity_in_100_nm_grains_W_per_m_K": 2.1, "conductivity_by_axis_within_one_100_nm_grain_W_per_m_K": {"a": 1.5, "b": 1.5, "c": 3.3}, "frequency_below_which_heat_is_carried_in_100_nm_grains_cm-1": {"50%": 74, "90%": 132}, "percent_of_heat_by_the_lowest_three_branches_in_100_nm_grains": 77, "lattice_thermal_diffusivity_mm2_per_s": 1.2, "isochoric_heat_capacity_MJ_per_m3_K": 2.18, "heat_carriers": {"median_free_path_nm": 18, "median_speed_km_per_s": 3.0, "median_lifetime_ps": 6.2, "percent_of_heat_capacity_that_carries_half_the_heat": 1.1}, "heat_carriers_along_the_best_direction": {"median_speed_km_per_s": 2.6, "median_lifetime_ps": 5.7, "percent_of_heat_capacity_that_carries_half_the_heat": 0.93}, "heat_carriers_along_the_worst_direction": {"median_speed_km_per_s": 2.3, "median_lifetime_ps": 6.7, "percent_of_heat_capacity_that_carries_half_the_heat": 0.37}, "frequency_below_which_heat_is_carried_cm-1": {"50%": 70, "90%": 124}, "percent_of_heat_by_frequency_cm-1": {"0 to 40": 20, "40 to 60": 18, "60 to 80": 23, "80 to 100": 16, "100 to 120": 11, "120 to 140": 5, "140 to 160": 1, "160 to 180": 1, "over 180": 4}, "percent_of_heat_by_branch": {"1": 26, "2": 24, "3": 31, "4": 6, "5": 4, "6": 2, "7 to 42": 7}, "modes_that_carry_the_most_heat": [{"branch": 3, "at": "q = (1/7, 0, 0)", "equivalent_wavevectors": 6, "frequency_cm-1": 32, "speed_km_per_s": 5.3, "lifetime_ps": 19, "percent_of_heat": 4.7}, {"branch": 3, "at": "q = (1/7, 0, 1/17)", "equivalent_wavevectors": 12, "frequency_cm-1": 49, "speed_km_per_s": 5.7, "lifetime_ps": 6.7, "percent_of_heat": 3.4}, {"branch": 1, "at": "q = (1/7, 0, 1/17)", "equivalent_wavevectors": 12, "frequency_cm-1": 27, "speed_km_per_s": 3.2, "lifetime_ps": 18, "percent_of_heat": 3.0}, {"branch": 3, "at": "q = (1/7, 0, 2/17)", "equivalent_wavevectors": 12, "frequency_cm-1": 75, "speed_km_per_s": 5.3, "lifetime_ps": 7.5, "percent_of_heat": 2.6}, {"branch": 3, "at": "q = (0, 0, 1/17)", "equivalent_wavevectors": 2, "frequency_cm-1": 32, "speed_km_per_s": 5.6, "lifetime_ps": 25, "percent_of_heat": 2.5}, {"branch": 3, "at": "q = (1/7, 1/7, 1/17)", "equivalent_wavevectors": 12, "frequency_cm-1": 66, "speed_km_per_s": 5.0, "lifetime_ps": 7.2, "percent_of_heat": 2.2}, {"branch": 2, "at": "q = (1/7, 0, 1/17)", "equivalent_wavevectors": 12, "frequency_cm-1": 29, "speed_km_per_s": 3.6, "lifetime_ps": 10, "percent_of_heat": 2.1}, {"branch": 3, "at": "q = (2/7, 0, 1/17)", "equivalent_wavevectors": 12, "frequency_cm-1": 72, "speed_km_per_s": 4.6, "lifetime_ps": 7.2, "percent_of_heat": 1.8}], "heat_capacity_weighted_anharmonic_linewidth_percent_of_frequency": 2.8, "cubic_forces_at_classical_thermal_displacements_percent_of_harmonic": 24, "four_phonon_percent_of_heat_carrying_phonons_scattering": 15, "tunnelling_percent_of_conductivity": 10}, "structure": {"cell": {"a": 9.297, "c": 3.442}, "sites": [["V", "6h", 0.4857, 0.1306, 0.25], ["S", "2c", "1/3", "2/3", 0.25], ["S", "6h", 0.3551, 0.3091, 0.25]], "relaxed_in": "r²SCAN", "starting_structure": "a measured one from the Crystallography Open Database"}, "ground_state": {"method": "r²SCAN", "program": "dft", "energy_above_hull_meV_per_atom": 47, "magnetic_order": "antiferromagnetic"}, "notes_on_the_results": {"notes": ["The forces are those of the antiferromagnetic state that was calculated, at 0 K. Its spins then have less symmetry than the crystal, so the fit averages the force constants over their domains, and misses the harmonic forces by 7.5%. Heat that the spins carry is left out, and so is their scattering of phonons. That scattering would lower the lattice's part, above all where the spins are disordered.", "The conductivity would be 17% higher without four-phonon scattering, and 1% higher in the relaxation-time approximation.", "Our own correction for the longest sound waves, which phono3py's mesh samples poorly, gives 8% of the conductivity.", "Tunnelling isn't calculated again for the mean values without four-phonon scattering, with one isotope of each element and in grains, but is held at 0.25 W/(m K).", "By the fitted force constants, the lowest optical mode at Γ is 101 cm⁻¹, moving the atoms mostly perpendicular to c, with 57% of its kinetic energy on V and 43% on S (43% on S2); and the lowest mode of the waves that double the cell, at M, is 43 cm⁻¹, moving the atoms mostly perpendicular to c, with 54% of its kinetic energy on V and 46% on S (35% on S2 and 11% on S1).", "A separate calculation of its harmonic spectrum, by frozen waves, found no imaginary mode at its own wavevectors.", "The remaining notes are on the crystal's structure and ground state.", "Its volume ends 8% larger than in the measured structure from which it began, which is beyond the usual error.", "The crystal lies 47 meV per atom above another structure of this formula, a measured one (COD 1537894) in space group C2/m.", "A non-collinear magnetic order, of which none was calculated, is likely to be lower.", "In its magnetic order, a distortion strains the crystal by up to 0.8% and shifts atoms by up to 0.04 Å, which is averaged out in the structure that is given.", "The ground state's bands, in r²SCAN, touch or overlap only slightly, and that functional can close a real gap."]}, "run_times": {"this_property": ["Drawing of randomly displaced supercells: 3 s on 4 vCPUs (AMD EPYC).", "r²SCAN single point, 48 runs (spin-polarised): from 2.3 min (84 atoms, 18 k-points) to 9.5 min (140 atoms, 12 k-points) on 16 vCPUs (AMD EPYC), summing to 3.9 h.", "r²SCAN single point, 2 runs (140 atoms, 32 k-points, spin-polarised): 5.6 to 7.2 min each on 32 vCPUs (AMD EPYC).", "phono3py and FourPhonon, phonon Boltzmann transport with three-phonon scattering and randomly sampled four-phonon processes, after a fit of force constants to given forces (14 atoms, 833 three-phonon q-points): 5.2 min on 16 vCPUs (AMD EPYC).", "Together these used 70 vCPU-hours."]}}